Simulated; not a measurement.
{"formula": "CeGaSn2Cl8", "space_group": "P-1", "property": "Mössbauer parameters", "of": {"nucleus": "119Sn"}, "method": {"name": "r²SCAN", "program": "dft", "known_error": "In our tests its isomer shifts missed 27 measured ones by 0.12 mm/s on average, and its splittings were typically a quarter off, and too large for tin(II)."}, "notes": ["The parameters are for atoms at rest. Velocities are for the γ ray of 23.87 keV. They are calculated without the U, on the structure and in the magnetic order that r²SCAN+U gave. The splitting has the sign of eQVzz, for the excited level's tabulated quadrupole moment Q of −132 mb (Stone, IAEA, INDC(NDS)-0833, 2021).", "The hyperfine field rests on the calculated magnetic order, leaves out its orbital and dipolar parts, and isn't given as a value. At Sb in Pd₂MnSb it was 15% too large (Phys. Rev. C 13, OSTI 7362589).", "The isomer shift is against CaSnO₃ or SnO₂, from the density at the nucleus by a straight line that is fitted to the measured shifts of 27 sites. How well it ranks similar crystals hasn't been tested.", "Spin–orbit coupling is left out, which can move the gradients at and beside Ce and Sn. In our tests it moved some heavy elements' by next to nothing, and Bi's in Bi₂Se₃ by over half.", "The gradients are those of the magnetic state, whose order, uneven filling of the orbitals or slight distortion can give a site a gradient or an asymmetry that the structure's symmetry forbids.", "The remaining notes are on the crystal's structure and ground state.", "In our tests on UO₂, CeO₂ and CeF₃, the gap in r²SCAN+U was about 1 to 3 eV too narrow (against the measured gaps in Chen and Kaltsoyannis, J. Phys. Chem. C 126, 11426, 2022; Lukens et al., Chemical Science, 2023; and Itoh et al., Journal of Luminescence, 2009).", "r²SCAN+U can choose the wrong magnetic order, or give one to a crystal that really has none."], "caution": "The crystal's structure or ground state is in some doubt; see the notes after the results.", "values": {"sites": {"Sn": {"isomer_shift_mm_per_s": 4.04, "quadrupole_splitting_mm_per_s": 1.08, "Vzz_1e21_V_per_m2": -13.0, "asymmetry": 0.19, "Vzz_axis": "at 15° to its shortest bond (to Cl)", "contact_hyperfine_field_T": null}}}, "structure": {"cell": {"a": 6.255, "b": 6.711, "c": 9.022, "alpha": 88.59, "beta": 87.27, "gamma": 89.61}, "sites": [["Ce", "1a", 0, 0, 0], ["Ga", "1b", 0, 0, 0.5], ["Sn", "2i", 0.4851, 0.5011, 0.2588], ["Cl", "2i", 0.2144, 0.8153, 0.764], ["Cl", "2i", 0.2606, 0.8742, 0.2249], ["Cl", "2i", 0.2555, 0.3391, 0.9596], ["Cl", "2i", 0.2792, 0.343, 0.5545]], "relaxed_in": "r²SCAN+U (U = 1 eV on Ce)", "starting_structure": "a calculated one from the Alexandria database"}, "ground_state": {"method": "r²SCAN+U", "program": "dft", "energy_above_hull_meV_per_atom": 93, "magnetic_order": "ferromagnetic", "kind_of_order_is_decided_in_this_method": false}, "notes_on_the_results": {"notes": ["At Sn the calculation gives a contact hyperfine field of −1.0 T, counted as positive along the crystal's net spin moment.", "By Löwdin's projections, Sn's valence shell holds 1.91 s and 1.33 p electrons, of which the p orbital along the axis of Vzz holds 0.50 electrons, and the two across it 0.41 each on average. These counts move charge from anions to cations, so they compare only between sites with like neighbours, and to about 0.03 electron. In our tests an imbalance of under 0.2 electron followed the gradient poorly. In a few test crystals an s electron was worth about +3.6 mm/s of shift, and a p electron −0.4.", "The remaining notes are on the crystal's structure and ground state.", "The magnetic order is undecided, since the lowest states are too close to rank with confidence.", "The electrons with a U may settle in several states, and this is the lowest that a search found in this cell."]}, "run_times": {"this_property": ["r²SCAN single point (12 atoms, 24 k-points, spin-polarised): 24 s on 4 vCPUs (AMD EPYC).", "r²SCAN single point, 2 runs (12 atoms, 96 k-points, spin-polarised): 31 to 46 s each on 16 vCPUs.", "r²SCAN single point with electric field gradients (12 atoms, 96 k-points, spin-polarised): 21 s on 16 vCPUs (AMD EPYC).", "Together these used 28 vCPU-minutes."]}}